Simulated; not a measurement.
{"formula": "Al", "space_group": "Fm-3m", "property": "dilute substitutional solute", "of": {"solute": "Rh"}, "method": {"name": "r²SCAN supercell, relaxed in a fixed cell and corrected for its strain", "program": "dft", "known_error": "In pure non-magnetic metals, plain r²SCAN missed 22 measured heats of solution by 0.13 eV on average and up to 0.5, 32 changes of volume by 0.6 Å³ and up to 3.8, with transition metals' the worst, and 18 bindings with a vacancy by 0.07 eV and up to 0.2, and all three heats at saturation were 0.3 to 0.7 eV too high."}, "notes": ["One atom of Rh took the place of one of Al in a supercell of 48 atoms that repeats every 9.8 Å, and the atoms were relaxed in the fixed cell.", "No site between the atoms was calculated. Each relaxation kept its starting symmetry, so a lower form with less would have been missed. Zero-point motion and the entropy of vibrations are left out."], "caution": "The crystal's structure or ground state is in some doubt; see the notes after the results.", "structure": {"cell": {"a": 3.993}, "sites": [["Al", "4a", 0, 0, 0]], "relaxed_in": "r²SCAN", "starting_structure": "a measured one from the Crystallography Open Database"}, "values": {"replaces": "Al", "heat_of_solution_from_its_element_eV": -2.15, "heat_of_solution_at_saturation_eV": 0.7, "change_of_volume_Å3_per_solute_atom": -6.9, "strongest_binding_with_a_neighbouring_vacancy_eV": 0.0}, "ground_state": {"method": "r²SCAN", "program": "dft", "energy_above_hull_meV_per_atom": 0, "magnetic_order": "none"}, "notes_on_the_results": {"notes": ["Its heat of solution is −2.15 eV, counted from fcc Rh (space group Fm-3m), so dissolving it gives off heat. At saturation the heat is 0.70 eV, with a chemical potential, counted from the element at 0 K, of −2.84 eV for Rh, in equilibrium with solid Rh₂Al₉ from the Materials Project. The higher that is, the less dissolves.", "Relaxing moves the nearest atoms: 12 Al by 0.06 Å inwards on average. By the cell's stress and the host's bulk modulus, each atom of Rh would shrink the crystal by 6.9 Å³, or 43% of a mean atom's volume. For the fixed cell's strain, 0.01 eV has been taken off its energy there. The Rh has next to no moment.", "Its binding energy with a vacancy of Al at 2.82 Å is 0.00 eV, which is too little to tell from none. There the Rh moves 0.14 Å away from the empty site. That is counted from the solute and the vacancy in cells of their own, with every cell corrected for its strain.", "The remaining notes are on the crystal's structure and ground state.", "Learned potentials relaxed some other structures of this formula and put them higher, and DFT didn't calculate them, so one may still be lower."]}, "run_times": {"this_property": ["Choice of a supercell: 5 s on 16 vCPUs (Intel Xeon).", "r²SCAN single point, 3 runs (1 atom, 10,080 k-points): 21 to 46 s each on 4 vCPUs (Intel Xeon), summing to 1.8 min.", "r²SCAN single point, 5 runs: from 19 s (48 atoms, 3×3×3 k-mesh, spin-polarised) to 1.9 min (47 atoms, 210 k-points) on 16 vCPUs, summing to 5.0 min.", "r²SCAN relaxation in a fixed cell, 6 runs (3×3×3 k-mesh): from 11 s (48 atoms, 3 steps) to 20 s (47 atoms, 5 steps) on 16 vCPUs, summing to 92 s.", "Together these used 1.9 vCPU-hours.", "Its runs, timed or not, include those on the perfect crystal, but not any shared ones behind its elements' energies and its competing phases."]}}